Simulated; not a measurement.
{"formula": "HgCl2", "space_group": "Pnma", "property": "relaxed structure and ground state", "method": {"name": "RPBE", "program": "dft", "in_general": "The crystal is relaxed with density functional theory in a plane-wave PAW code, using RPBE, a GGA functional, with spin. DFT starts from a learned potential's guess (PET-MAD or PET-OMat) where that lies near the starting structure, and from the starting structure too where the guess goes far. A few collinear magnetic orders are tried wherever a moment survives, and the relaxation keeps the starting symmetry unless such an order lowers it. All this is at 0 K, for perfectly ordered crystals, without zero-point energy, spin–orbit coupling, a Hubbard U or long-range dispersion forces."}, "caution": "Some of these results are doubtful; see the notes after them.", "structure": {"cell": {"a": 14.631, "b": 7.769, "c": 5.133}, "sites": [["Hg", "4c", 0.1263, 0.25, 0.0225], ["Cl", "4c", 0.254, 0.25, 0.2838], ["Cl", "4c", 0.4989, 0.25, 0.7394]], "relaxed_in": "RPBE", "starting_structure": "a measured one from the Crystallography Open Database", "before_relaxation": {"space_group": "Pnma", "cell": {"a": 12.735, "b": 5.963, "c": 4.325}, "sites": [["Hg", "4c", 0.126, 0.25, 0.05], ["Cl", "4c", 0.255, 0.25, 0.406], ["Cl", "4c", 0.496, 0.25, 0.806]]}}, "values": {"volume_Å3_per_atom": 48.62, "density_g_per_cm3": 3.09, "formation_energy_eV_per_atom": -0.607, "band_gap_eV": 3.43, "least_direct_gap_eV": 3.43, "magnetic_order": "none"}, "measured": ["Measured at an unlisted temperature: a = 12.735 Å, b = 5.963 Å and c = 4.325 Å (Wyckoff, Crystal Structures, volume 1, 1963; COD 9009212). The relaxed volume is 77.7% larger. In the measured cell, the relaxed fractional coordinates put the farthest atom 0.53 Å from its measured place."], "notes_on_the_results": {"notes": ["Relaxed HgCl₂: space group Pnma, 12 atoms in the primitive cell, 48.62 Å³ per atom, 3.09 g/cm³", "Neighbours: Hg has 2 Cl at 2.30 Å (180° apart). Cl1 has 1 Hg at 2.30 Å. Cl2 has 1 Hg at 2.30 Å.", "The strongest bonds, judged by their lengths, form separate HgCl₂ groups, and the shortest contact between those is Hg–Cl at 4.22 Å.", "DFT ends in this structure both from the starting structure and from a learned potential's guess.", "Formation energy: −0.607 eV per atom, from fcc Hg (space group Fm-3m, not its usual form) and Cl₂ molecules.", "Magnetism: no moments survive from a start with parallel spins.", "Band gap (RPBE): 3.43 eV, direct, at Γ."], "on_the_method": {"caveats": ["Its layers, chains or molecules are all but unbound in this functional, so its volume probably depends on where the relaxation stopped."]}}, "run_times": {"this_calculation": ["RPBE single point, 2 runs (12 atoms, spin-polarised): 17 s (36 k-points) and 19 s (24 k-points) on 4 vCPUs (AMD EPYC).", "RPBE relaxation, 4 runs (12 atoms): from 12 s (24 k-points, 2 steps) to 5.7 min (24 k-points, 29 steps) on 4 vCPUs, summing to 7.4 min.", "RPBE relaxation (12 atoms, 72 k-points, 2 steps): 6 s on 16 vCPUs (AMD EPYC).", "RPBE single point with band energies, 2 runs (12 atoms, 24 k-points): 10 s (bands at 4 k-points) and 27 s (bands at 42 k-points) on 4 vCPUs (Intel Xeon).", "Together these used 36 vCPU-minutes."]}}